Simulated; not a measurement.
{"formula": "Ca2(PO4)Cl", "space_group": "Pbcm", "property": "lattice thermal conductivity", "of": {"temperature_K": 600}, "method": {"name": "the phonons' Boltzmann equation with three-phonon, four-phonon and isotope scattering, and wave-like tunnelling between branches, on forces from r²SCAN", "program": "The DFT code, phono3py 4.13 and FourPhonon 1.3, with our own scripts for the force constants", "known_error": "In our test of r²SCAN near 300 K on 7 crystals with such strongly damped phonons, it was typically a factor of 1.4 from the measured value, and mostly too low."}, "notes": ["The conductivity is a mean over directions, for the perfect lattice as it is at 0 K, whether or not that survives to this temperature.", "The force constants were fitted to the forces in 46 randomly displaced supercells, with Born charges found by perturbation theory with r²SCAN.", "The strongest bonds set the cubic forces' share, which says little of a loosely held atom.", "The carriers' medians are weighted by the heat that each mode carries, and that of the free path needn't be the product of the other two. These medians follow whichever modes still carry the heat, so more scattering can raise them.", "Branches are counted from the lowest at each wavevector.", "The phonons' mesh has 147 wavevectors, and a listed mode's share of the heat is that of all its equivalent wavevectors together. The modes nearest Γ also stand for the longer waves that the mesh misses, so their shares, and those of the lowest frequencies, depend on the mesh. The four-phonon rates are sampled at random, so the lifetime and share of a mode that is scattered mostly that way can be far off.", "Tunnelling between branches is in the conductivity, and is left out of the shares of the heat and of the medians.", "Wavevectors q are in the reciprocal axes of the conventional cell.", "The remaining notes are on the crystal's structure and ground state.", "The gap in r²SCAN is typically 20 to 30% too narrow, by our tests."], "caution": "Some of these results are doubtful; see the notes after them.", "values": {"conductivity_W_per_m_K": 1.7, "conductivity_by_axis_W_per_m_K": {"a": 1.4, "b": 2.2, "c": 1.5}, "isotopically_pure_conductivity_W_per_m_K": 1.7, "conductivity_in_100_nm_grains_W_per_m_K": 1.6, "conductivity_by_axis_within_one_100_nm_grain_W_per_m_K": {"a": 1.3, "b": 2.1, "c": 1.5}, "frequency_below_which_heat_is_carried_in_100_nm_grains_cm-1": {"50%": 87, "90%": 289}, "percent_of_heat_by_the_lowest_three_branches_in_100_nm_grains": 44, "lattice_thermal_diffusivity_mm2_per_s": 0.66, "isochoric_heat_capacity_MJ_per_m3_K": 2.56, "heat_carriers": {"median_free_path_nm": 3.9, "median_speed_km_per_s": 2.7, "median_lifetime_ps": 1.4, "percent_of_heat_capacity_that_carries_half_the_heat": 2.2}, "frequency_below_which_heat_is_carried_cm-1": {"50%": 81, "90%": 275}, "percent_of_heat_by_frequency_cm-1": {"0 to 100": 63, "100 to 200": 21, "200 to 300": 7, "300 to 400": 2, "400 to 500": 1, "500 to 600": 1, "over 600": 4}, "percent_of_heat_by_branch": {"1": 19, "2": 18, "3": 10, "4": 5, "5": 7, "6": 5, "7 to 96": 37}, "modes_that_carry_the_most_heat": [{"branch": 3, "at": "q = (0, 1/7, 0)", "equivalent_wavevectors": 2, "frequency_cm-1": 50, "speed_km_per_s": 6.8, "lifetime_ps": 4.4, "percent_of_heat": 3.1}, {"branch": 2, "at": "q = (0, 1/7, 0)", "equivalent_wavevectors": 2, "frequency_cm-1": 27, "speed_km_per_s": 3.9, "lifetime_ps": 9.6, "percent_of_heat": 2.3}, {"branch": 1, "at": "q = (0, 1/7, 1/3)", "equivalent_wavevectors": 4, "frequency_cm-1": 45, "speed_km_per_s": 3.6, "lifetime_ps": 4.2, "percent_of_heat": 2.3}, {"branch": 2, "at": "q = (0, 0, 1/3)", "equivalent_wavevectors": 2, "frequency_cm-1": 36, "speed_km_per_s": 3.5, "lifetime_ps": 5.7, "percent_of_heat": 2.0}, {"branch": 1, "at": "q = (1/7, 0, 0)", "equivalent_wavevectors": 2, "frequency_cm-1": 26, "speed_km_per_s": 3.3, "lifetime_ps": 9.4, "percent_of_heat": 2.0}, {"branch": 1, "at": "q = (1/7, 1/7, 0)", "equivalent_wavevectors": 4, "frequency_cm-1": 36, "speed_km_per_s": 3.5, "lifetime_ps": 4.8, "percent_of_heat": 1.9}, {"branch": 2, "at": "q = (1/7, 0, 0)", "equivalent_wavevectors": 2, "frequency_cm-1": 30, "speed_km_per_s": 3.5, "lifetime_ps": 7.6, "percent_of_heat": 1.8}, {"branch": 1, "at": "q = (0, 1/7, 0)", "equivalent_wavevectors": 2, "frequency_cm-1": 25, "speed_km_per_s": 3.6, "lifetime_ps": 8.2, "percent_of_heat": 1.6}], "heat_capacity_weighted_anharmonic_linewidth_percent_of_frequency": 4.6, "cubic_forces_at_classical_thermal_displacements_percent_of_harmonic": 20, "four_phonon_percent_of_heat_carrying_phonons_scattering": 20, "tunnelling_percent_of_conductivity": 37}, "structure": {"cell": {"a": 6.169, "b": 6.984, "c": 10.798}, "sites": [["Ca", "4c", 0.1323, 0.25, 0], ["Ca", "4d", 0.37, 0.5286, 0.25], ["P", "4c", 0.6358, 0.25, 0], ["O", "8e", 0.217, 0.576, 0.0231], ["O", "8e", 0.4878, 0.2284, 0.6151], ["Cl", "4d", 0.0124, 0.2878, 0.25]], "relaxed_in": "r²SCAN", "starting_structure": "a measured one from the Crystallography Open Database"}, "ground_state": {"method": "r²SCAN", "program": "dft", "energy_above_hull_meV_per_atom": 0, "magnetic_order": "none"}, "notes_on_the_results": {"notes": ["The conductivity would be 22% higher without four-phonon scattering, and unchanged in the relaxation-time approximation.", "Our own correction for the longest sound waves, which phono3py's mesh samples poorly, gives 7% of the conductivity.", "The grains' walls are taken to scatter every phonon. The conductivity in grains includes 0.62 W/(m K) of tunnelling, which was calculated again with the walls' scattering added to the modes' widths. The values by axis within one grain include tunnelling.", "Tunnelling isn't calculated again for the mean values without four-phonon scattering and with one isotope of each element, but is held at 0.62 W/(m K).", "By the fitted force constants, the lowest optical mode at Γ is 55 cm⁻¹, with 96% of its kinetic energy on Cl; and the lowest mode of the waves that double the cell, at q = (1/2, 0, 0), is 48 cm⁻¹, with 94% of its kinetic energy on Cl. A mode can be low because its atoms are heavy, so these shares needn't show which atom is held most loosely.", "At 600 K its phonons are strongly damped. Heat then also shifts their frequencies, which is left out, and can change the value by a third or more.", "A separate calculation of its harmonic spectrum, by frozen waves, found no imaginary mode at its own wavevectors."]}, "run_times": {"this_property": ["Drawing of randomly displaced supercells: 3 s on 4 vCPUs (AMD EPYC).", "r²SCAN single point, 50 runs: from 8 s (96 atoms, 2 k-points) to 57 s (160 atoms, 6 k-points) on 16 vCPUs (AMD EPYC), summing to 17 min.", "r²SCAN DFPT permittivity and Born charges with their ground state (32 atoms, 24 k-points, further k-points of its own for the field's response): 16 s on 16 vCPUs (AMD EPYC).", "phono3py and FourPhonon, phonon Boltzmann transport with three-phonon scattering and randomly sampled four-phonon processes, after a fit of force constants to given forces (32 atoms, 147 three-phonon q-points): 7.6 min on 16 vCPUs (AMD EPYC).", "Together these used 6.6 vCPU-hours."]}}